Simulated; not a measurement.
{"formula": "CsNa2Bi", "space_group": "P-3m1", "property": "relaxed structure and formation energy", "method": {"name": "r²SCAN+rVV10", "program": "dft"}, "notes": ["A learned potential took the relaxation's first steps, and DFT finished it. No distortion of lower symmetry was looked for, except any that an order of spins or orbitals brings, so the crystal may be unstable against one.", "The hull is built from a list of measured and predicted phases of these elements, in the same method. Most of those were relaxed by a learned potential and then loosely by DFT, which in a few left the potential's cell as it was.", "Without spin–orbit coupling, which lowers free atoms of Tl, Pb, Bi and Po, the cohesive energy is too high.", "A label such as Na1 counts that element's sites, in the structure's order.", "The formation energy is relative to bcc Cs, bcc Na and rhombohedral Bi.", "Without spin–orbit coupling, the gap in r²SCAN+rVV10 of a compound of Pb, Bi or Po can be far wider than the real one, as it is in PbTe and Bi₂Te₃.", "With spin–orbit coupling a gap in r²SCAN+rVV10 is usually too narrow, so it needn't be nearer the real one than the gap without."], "caution": "Some of these results are doubtful; see the notes after them.", "values": {"formation_energy_eV_per_atom": -0.508, "energy_above_hull_meV_per_atom": 5, "cohesive_energy_eV_per_atom": 1.91, "band_gap_eV": 0.38, "gap_is_direct": false, "least_direct_gap_eV": 0.48, "density_g_per_cm3": 4.22, "volume_Å3_per_atom": 38.16, "magnetic_order": "none", "formation_energy_with_spin_orbit_eV_per_atom": -0.5, "band_gap_with_spin_orbit_eV": 0.0, "states_at_fermi_level_with_spin_orbit_per_eV_per_atom": null, "dimensions_of_bonding": 3, "is_polar": false, "nearest_neighbours_Å": {"Na–Bi": 3.19, "Cs–Na": 3.73}, "neighbours": {"Cs": "4 Na (1 at 3.73 and 3 at 4.07 Å), 4 Bi (3 at 3.87 and 1 at 4.41 Å) and 3 Cs at 3.94 Å", "Na1": "3 Bi at 3.24 Å, 4 Na (3 at 3.45 and 1 at 4.10 Å) and 3 Cs at 4.07 Å", "Na2": "4 Bi (1 at 3.19 and 3 at 3.59 Å), 6 Na (3 at 3.45 and 3 at 3.60 Å) and 1 Cs at 3.73 Å", "Bi": "7 Na (1 at 3.19, 3 at 3.24 and 3 at 3.59 Å) and 4 Cs (3 at 3.87 and 1 at 4.41 Å)"}, "lowest_mixture_of_other_formulas": [{"formula": "Na3Bi", "space_group": "P6_3/mmc", "share_of_atoms": 0.5, "formation_energy_eV_per_atom": -0.495, "structure_is_from": "the Materials Project"}, {"formula": "Cs2NaBi", "space_group": "P6_3/mmc", "share_of_atoms": 0.5, "formation_energy_eV_per_atom": -0.53, "structure_is_from": "OQMD"}], "energy_above_that_mixture_meV_per_atom": 5}, "structure": {"cell": {"a": 5.578, "c": 11.332}, "sites": [["Cs", "2d", "1/3", "2/3", 0.1001], ["Na", "2c", 0, 0, 0.3192], ["Na", "2d", "1/3", "2/3", 0.429], ["Bi", "2d", "1/3", "2/3", 0.7108]], "relaxed_in": "r²SCAN+rVV10", "before_relaxation": {"source": "a guess, made by putting other elements into another crystal's structure, and relaxing or resizing it with learned potentials", "space_group": "P-3m1", "cell": {"a": 5.6, "c": 11.671}, "sites": [["Cs", "2d", "1/3", "2/3", 0.1054], ["Na", "2c", 0, 0, 0.321], ["Na", "2d", "1/3", "2/3", 0.4294], ["Bi", "2d", "1/3", "2/3", 0.7056]]}}, "notes_on_the_results": {"notes": ["The values with spin–orbit coupling rest on a further run, with no atom moved. All the others leave it out. Its states at the Fermi level have no value with spin–orbit coupling, since the mesh of k-points doesn't resolve so few.", "With a gap as narrow as this crystal's, r²SCAN+rVV10 can put the wrong valley lowest, as it does in Ge.", "Another structure of this formula, one from Alexandria in space group Pmmn, lies 2 meV per atom below the crystal, which counts as a tie, and its volume is about 5% larger.", "The relaxed crystal is itself among the listed phases, one built by analogy with a form of CsKNaBi.", "No moments survive from a start with parallel spins.", "The band gap is indirect, from A to Γ. At their nearest, the two edges' k-points lie 0.28 Å⁻¹ apart. The least direct gap lies at Γ.", "With spin–orbit coupling it has no gap, as the valence and conduction bands overlap by at least 0.06 eV."], "on_the_method": {"known_error": "On compounds with a large volume per atom in our tests, it missed measured formation enthalpies by 0.06 eV per atom and volumes by 1.7% on average. Its competing phases and elements may have used any of our builds. Put on one zero, their energies agreed within 0.13 meV per atom in nine of ten, but about one magnetic run in fifty ended in another state."}}, "run_times": {"relaxation_and_ground_state": ["The learned potential PET-MAD, first guess at the structure, which DFT may not use (8 atoms): 13 s on 4 vCPUs (AMD EPYC).", "r²SCAN+rVV10 single point, 2 runs (8 atoms): 7 s (75 k-points) and 10 s (36 k-points, spin-polarised) on 4 vCPUs (Intel Xeon).", "r²SCAN+rVV10 relaxation (8 atoms, 75 k-points, 6 steps): 18 s on 4 vCPUs (Intel Xeon).", "r²SCAN+rVV10 relaxation (8 atoms, 196 k-points, 5 steps): 10 s on 16 vCPUs (Intel Xeon).", "r²SCAN+rVV10 single point with band energies (8 atoms, 108 k-points, bands at 68 k-points): 9 s on 16 vCPUs (Intel Xeon).", "r²SCAN+rVV10 single point with band energies (8 atoms, 108 k-points, bands at 6 k-points): 11 s on 4 vCPUs (Intel Xeon).", "r²SCAN+rVV10+SOC single point with band energies (8 atoms, 75 k-points, bands at 9 k-points): 9 s on 16 vCPUs (Intel Xeon).", "r²SCAN+rVV10+SOC single point with density of states (8 atoms, 81 k-points, 648-point k-mesh for the density of states): 18 s on 16 vCPUs (Intel Xeon).", "Together these used 16 vCPU-minutes."]}}